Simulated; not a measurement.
{"formula": "Sc3IrIn2", "space_group": "Cmmm", "property": "orbital make-up of the electronic states", "method": {"name": "r²SCAN, with Löwdin's projections of the states", "program": "our DFT code", "known_error": "In our tests on 61 crystals, our DFT code and VASP agreed within 0.05 eV on a centre and 1 point on a share nine times in ten, but another choice of orbitals often changes a share by 10 to 60% of itself, and typically moves a centre by 0.1 eV, or by 0.3 for an early metal's d and 0.7 for a metal's p."}, "notes": ["Our DFT code projects the states on free atoms' orbitals, made orthogonal by Löwdin's method, and our own script averages over energy, so counts and shares are approximate.", "A shell's centre is the mean energy of the middle 80% of its filled states, over all its element's atoms, and its marks are the means around their 10% and 90% points. Its count includes its share of the bonds, so a formally empty shell has one too.", "Energies are from the Fermi level, and states are counted down to −12 eV, or −17 for Sc 3d, In 5s and In 5p. A shell may have gaps between its marks, so its centre is a mean and needn't be a level. Weight in a distant band can pull a mark far out, and the centre too.", "Densities of states are of both spins, and are converged to about 5%, except beside narrow peaks and in dips. Those at the Fermi level are averaged over about 0.1 eV, so beside a steep edge they take in its tail.", "The rest of the states lies in shells that aren't named, such as most elements' outer s, or in no orbital, as between the atoms. Most metals' empty p shells aren't projected on, so their neighbours' counts and shares take in part of that weight.", "The d shell of Sc is wide enough to take in part of the neighbours' states, so its weight in the filled states and at the Fermi level can be too high.", "These states are calculated without spin–orbit coupling, which would split In 5p and Ir 5d."], "values": {"filled_shells": {"Sc 3d": {"electrons_per_atom": 1.9, "centre_eV": -2.23, "lower_mark_eV": -4.9, "upper_mark_eV": -0.4}, "Ir 5d": {"electrons_per_atom": 8.1, "centre_eV": -2.9, "lower_mark_eV": -3.7, "upper_mark_eV": -1.6}, "In 5s": {"electrons_per_atom": 1.2, "centre_eV": -6.24, "lower_mark_eV": -8.1, "upper_mark_eV": -2.8}, "In 5p": {"electrons_per_atom": 2.5, "centre_eV": -2.81, "lower_mark_eV": -6.1, "upper_mark_eV": -0.8}}, "states_at_the_fermi_level_per_eV_per_atom": 0.5, "mean_states_per_eV_per_atom_in_ranges_from_the_fermi_level": {"−1.5 to 0 eV": 0.48, "−0.3 to 0 eV": 0.41, "0 to 0.3 eV": 0.68, "0 to 1.5 eV": 1.03}, "shares_at_the_fermi_level_percent": {"Sc 3d": 57, "In 5p": 18, "Ir 5d": 15, "In 5s": 2, "the rest": 8}, "states_at_the_fermi_level_per_eV_per_atom_of_its_element": {"Sc 3d": 0.57, "Ir 5d": 0.45, "In 5s": 0.034, "In 5p": 0.26}}, "structure": {"cell": {"a": 4.805, "b": 14.649, "c": 6.943}, "sites": [["Sc", "4k", 0, 0, 0.2384], ["Sc", "8n", 0, 0.3239, 0.2177], ["Ir", "4i", 0, 0.1478, 0], ["In", "2b", 0.5, 0, 0], ["In", "2c", 0.5, 0, 0.5], ["In", "4j", 0, 0.1645, 0.5]], "relaxed_in": "r²SCAN", "starting_structure": "a calculated one from the Alexandria database"}, "ground_state": {"method": "r²SCAN", "program": "our DFT code", "energy_above_hull_meV_per_atom": 52, "magnetic_order": "none"}, "notes_on_the_results": {"notes": ["Within 1.5 eV of the Fermi level the density of states, per eV and atom and averaged over about 0.1 eV, is highest (1.69) at the upper end of that range. Within 1.5 eV of the Fermi level it is lowest (0.39) at −0.25 eV."]}, "run_times": {"this_property": ["Our DFT code, r²SCAN single point with density of states (12 atoms, 320 k-points, 2,250-point k-mesh for the density of states): 51 s on 16 vCPUs (AMD EPYC)."]}}